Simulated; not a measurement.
{"formula": "Sc5Ni4Zn", "space_group": "P4/mmm", "property": "Bader charges", "method": {"name": "r²SCAN, with Bader's analysis of the density", "program": "our DFT code", "known_error": "In our tests on over 100 crystals, our DFT code's and VASP's mean charges of an element differed by 0.01 e in the median, and by about 0.3 e at most, in perchlorates, where our DFT code's match a calculation with all the electrons."}, "notes": ["Sites are numbered by element in the order of the structure's list, and are given only where an element's atoms differ by 0.05 e or more.", "A Bader charge is not an oxidation state: in a salt it's usually smaller, and in an alloy it also counts how the atoms share the space.", "Our own script averages the atoms' charges, and gives any maximum of the density on a bond between two like atoms of a non-metal or metalloid to those atoms.", "Electrons between the atoms, as in an electride, count as an atom's unless the density has a maximum there."], "values": {"mean_charges_e": {"Sc": 1.48, "Ni": -1.54, "Zn": -1.24}, "charges_of_unlike_sites_e": {"Ni1": -1.49, "Ni2": -1.58}, "mean_basin_volumes_Å3": {"Sc": 11.1, "Ni": 20.8, "Zn": 22.9}}, "structure": {"cell": {"a": 3.163, "c": 16.146}, "sites": [["Sc", "1a", 0, 0, 0], ["Sc", "2g", 0, 0, 0.1943], ["Sc", "2g", 0, 0, 0.3875], ["Ni", "2h", 0.5, 0.5, 0.0975], ["Ni", "2h", 0.5, 0.5, 0.2933], ["Zn", "1d", 0.5, 0.5, 0.5]], "relaxed_in": "r²SCAN", "starting_structure": "a calculated one from the Alexandria database"}, "ground_state": {"method": "r²SCAN", "program": "our DFT code", "energy_above_hull_meV_per_atom": 5, "magnetic_order": "none"}, "run_times": {"this_property": ["Our DFT code, r²SCAN single point with Bader charges (10 atoms, 512 k-points): 26 s on 4 vCPUs (AMD EPYC)."]}}